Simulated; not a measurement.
{"formula": "Ba3Mg4In2", "space_group": "C2/m", "property": "optical response and colour of a metal", "method": {"name": "r²SCAN", "program": "dft", "known_error": "In our tests on 21 metals, its reflectance near 633 nm missed the measured one by 4 percentage points in the median, but by 19 to 28 in copper, TiN and AuAl₂, and in an earlier test by 38 in VN."}, "notes": ["The spectrum is that of independent particles, without local fields or spin–orbit coupling. The free electrons' damping isn't calculated, but taken as 0.1 eV. The transitions between bands are smeared by 0.1 eV, and their lifetimes, which would smooth peaks and dips, are left out.", "A reflectance is a flat surface's at normal incidence, and the colour is that of its mirror reflection in daylight. They and ε are means over polarisations. The film is free-standing and has that mean ε, and the sunlight is AM1.5G. The sphere is far smaller than the wavelength, and a value for a range is a mean over photon energy. The dip is the lowest clear local minimum from 390 to 750 nm, and its place is only rough.", "The lowest plasmon is taken as the first energy at which ε₁ rises through zero with an ε₂ under 2, or under 5 if that zero is sharp. The strongest peak of energy loss can lie far higher. Over 8 eV ε₁ often grazes zero, so the plasmon can be many eV wide, and another zero could have counted. Its energy hasn't been tested against measurement."], "values": {"unscreened_plasma_energy_of_free_electrons_eV": 2.43, "least_unscreened_plasma_energy_over_polarisations_eV": 2.37, "polarisation_of_plasmon_and_onset": "none, as they are those of the mean ε", "lowest_plasmon_eV": 9.55, "interband_onset_eV": null, "reflectance_percent": {"450 nm": 51, "550 nm": 48, "633 nm": 55, "650 nm": 56}, "permittivity_at_633_nm": {"ε1": -4.6, "ε2": 11}, "dip_in_reflectance": {"wavelength_nm": 520, "reflectance_percent": 47}, "interband_ε2": {"0.5 eV": 51, "0.75 eV": 41, "1 eV": 36, "1.25 eV": 26, "1.5 eV": 18, "2 eV": 11, "3 eV": 9.6, "5 eV": 2.5}, "plasmonic_quality_−ε1/ε2_at_633_nm": 0.41, "colour_CIELAB": {"L*": 75, "a*": 6, "b*": -2, "C*": 6}, "sunlight_absorbed_by_an_opaque_piece_percent": 42, "daylight_through_a_10_nm_film_percent": 38, "width_of_hyperbolic_range_eV": 0.0, "absorption_of_a_small_sphere_in_water_um2_per_um3": {"400 to 700 nm": 24, "700 to 1350 nm": 6.6}, "mean_interband_ε2_from_800_to_2500_nm": 34}, "structure": {"cell": {"a": 12.62, "b": 5.348, "c": 10.254, "beta": 114.08}, "sites": [["Ba", "2a", 0, 0, 0], ["Ba", "4i", 0.3216, 0, 0.3488], ["Mg", "4i", 0.0329, 0, 0.366], ["Mg", "4i", 0.3047, 0, 0.9662], ["In", "4i", 0.4223, 0, 0.7489]], "relaxed_in": "r²SCAN", "starting_structure": "a calculated one from the Alexandria database"}, "ground_state": {"method": "r²SCAN", "program": "dft", "energy_above_hull_meV_per_atom": 82, "magnetic_order": "none"}, "notes_on_the_results": {"notes": ["The free electrons' plasma energy is 2.43 eV (2.5 at 47° from c, 2.5 along b and 2.4 at 23° from a). The mean ε₁ first rises through zero at 0.72 eV, but with an ε₂ of 44 that is too damped to count as a plasmon. The lowest zero that is sharp, or has little loss, is the plasmon at 9.55 eV.", "The mean ε₂ of the transitions between bands is already over 1 at 0.3 eV, the lowest energy that is looked at, so no onset is given. A clear window, in which it stays under 1 just above the plasmon, is looked for only where the plasmon lies under 5 eV.", "At 633 nm, by axis, ε is −7.5 + 9.9i at 49° from a, −3.5 + 12i along b and −2.8 + 12i at 25° from c. Depending on the polarisation, the reflectance runs from 51 to 62%, a contrast of 11 points.", "Between 0.5 and 5 eV, a small sphere of it in water absorbs with its most prominent peak at 4.99 eV, where its cross-section for each volume is 174 μm² per μm³ and ε is −2.7 + 2.3i for the polarisation that absorbs most. The sphere's plasmon needs ε₁ near −3.5 and a small ε₂.", "From 0.37 eV to 0.86 eV, ε₁ is negative for one polarisation and positive for another, and that is the widest of several such stretches. But to count as hyperbolic it has to be larger in size than ε₂ in both, and no such range is 0.05 eV wide. Within that stretch it comes nearest at 0.55 eV, where ε is −14 + 52i at 19° from c and 13 + 52i at 44° from a."]}, "run_times": {"this_property": ["r²SCAN single point with independent-particle optics (9 atoms, 192 k-points, 96-point k-mesh for the optics, 148 bands, k·p interpolation between the k-points): 1.9 min on 4 vCPUs (AMD EPYC)."]}}